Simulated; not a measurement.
{"film": "hydrogenated amorphous silicon nitride (SiN:H) with 20% H", "guest": "Na", "charge": "+1", "method": "Plane-wave PAW DFT in our DFT code, at Γ, in fixed periodic cells with one added atom of the guest. Many starts were proposed by a learned potential, and r²SCAN found every structure here, with a cutoff of 330 eV, coarse grids and a held total spin. Energies are single points at those structures, with a free spin and the program's search for lower electronic states, in r²SCAN, r²SCAN+rVV10 and PBEsol at 570 eV, and in HSE06 and DD-PBE0 at 510 eV. (The cutoffs are smooth, and the program's warnings quote their upper ends, 10% higher.) Another method may prefer another site, spin or path than r²SCAN's. DD-PBE0 is PBE0 with 1/ε∞ of exact exchange, here 0.28. A full shell with a wide gap was tested for a magnetic state only in r²SCAN. There is no spin–orbit coupling, and no thermal or zero-point term. A cell's highest filled and lowest empty Kohn–Sham levels are given where they lie at the guest, shifted for its images, which can put them outside the gap.", "cells": "The film is modelled by 5 periodic cells, with no surface, which were chosen from 12 for a low energy and a wide gap. Each was built from chosen groups, with no dangling bond, by Wooten, Winer and Weaire's bond switching on our own rough springs, at a chosen 2.5 g/cm³, so its chemistry is assumed, and a deposited film has more defects. The learned potential PET-MAD-S 1.6 then relaxed each, with or without a brief anneal, and kept whichever of 40 or more local disturbances lowered it, and r²SCAN+rVV10 relaxed it to zero stress. This record uses 4 of them. Once relaxed, the fourth has one twofold N.", "check_against_measurements": "This has only loose comparisons. r²SCAN's barrier of Cu⁺ is 31% over a tracer's 1.1 eV in a CVD nitride with 16% H (Gupta et al., Appl. Phys. Lett., 1992, where the charge is our assumption). Na⁺'s is nine times a fit to flat-band shifts, whose prefactor is too low for a hop in the bulk. In the method's main check, which it missed, singly charged ions' barriers in SiO₂ and As₂Se₃ were about a quarter too low.", "known_errors": "Cells' barriers scatter by a median 21% of their mean. A missed chain leaves a barrier too high, and a missed site too low. Searched twice as hard from another seed, 11 barriers under 2.8 eV moved by a mean of 7% (37% at worst). Higher ones are usually too high: 11 moved by a mean of 12% (39% at worst), mostly downwards. The RPA, at r²SCAN's structures, differed from 113 full shells' barriers by a mean of 4%, and VASP's r²SCAN from 14 barriers by 1%. In cells four times as large, 9 barriers at charge +1 moved by a mean of 1.4%, and 3 other saddles weren't found again. Real films have rarer and deeper traps, and other defects, than a few small cells do.", "film_alone": {"atoms_in_a_cell": {"Si": 44, "N": 62, "H": 26}, "density_g_per_cm3": 2.55, "r²SCAN_permittivity_at_Γ_as_a_median_of_three_cells": {"static": 6.71, "optical": 3.53}, "gap_at_Γ_eV": {"r²SCAN": 4.3, "r²SCAN+rVV10": 4.19, "PBEsol": 3.71, "HSE06": 5.17, "DD-PBE0": 6.19}, "flaws_summed_over_these_cells": {"N with 4 bonds": 1, "N with 2 bonds": 1}}, "definitions": "A cell's barrier is the highest top on the lowest chain of hops found that takes the guest from its lowest site to a site at least 10 Å away, and counts from the lowest site. The search, in r²SCAN, pulled the guest from the low sites in many directions, ran elastic bands between some of them, converged the saddles that mattered, and relaxed to both sides of each. The other methods were run only at the first site and r²SCAN's one or two highest tops, so they can miss their own highest. It's that atom's own barrier, with no field and no other defect. The charge is the whole cell's, and the barrier has no correction for its images. The film's strain energy is that of its atoms as they stand, with the guest taken away, over the untouched film. Its lasting change compares the last site with the first, each emptied and relaxed. Two of the film's atoms count as bonded up to 0.33 Å over their covalent radii's sum, unless both are Si, Ge, B or P and they share two or more N, O or C neighbours. A bond is listed as broken or made only if their distance also changes by over 0.5 Å, and a metal's contacts with metals, Si or Ge aren't listed.", "this_charge's_mean_energy_over_the_stablest_at_mid-gap_eV": {"r²SCAN": 0.0, "HSE06": 0.0}, "mean_barrier_eV": {"r²SCAN": 1.25, "r²SCAN+rVV10": 1.26, "PBEsol": 1.2, "HSE06": 1.23, "DD-PBE0": 1.23}, "methods_spread_percent_of_r²SCAN's": 5, "methods_agree_on_the_cells'_order": true, "rates": {"about": "log₁₀ of the rate a second of such a move, from each method's mean barrier, with an assumed prefactor of 10¹³ a second, no field, and the film and the charge unchanged. An error of 0.2 eV is 1.5 powers of ten at 400 °C.", "100 °C": {"r²SCAN": -3.9, "r²SCAN+rVV10": -4.0, "PBEsol": -3.2, "HSE06": -3.6, "DD-PBE0": -3.6, "r²SCAN's_slowest_and_fastest_cells": [-6.4, 0.8]}, "400 °C": {"r²SCAN": 3.6, "r²SCAN+rVV10": 3.6, "PBEsol": 4.0, "HSE06": 3.8, "DD-PBE0": 3.8, "r²SCAN's_slowest_and_fastest_cells": [2.2, 6.2]}}, "by_cell": {"cell 1": {"search": "5 paths that a learned potential proposed, 212 pulls and 9 bands met 54 sites and 22 converged saddles, in 7,173 force calls, of which the last 3,821 gained little or nothing.", "barrier_eV": {"r²SCAN": 0.9, "r²SCAN+rVV10": 0.91, "PBEsol": 0.86, "HSE06": 0.89, "DD-PBE0": 0.89, "RPA on r²SCAN's orbitals, at Γ only, with a screening cutoff of 400 eV": 0.9}, "r²SCAN": {"lowest_site": {"film's_bonds_changed": "none", "neighbours_Å": "N 2.55, N 2.58, N 2.61, N 2.73, N 2.90, N 2.96", "guest's_Bader_charge_e": 0.89, "cell's_moment_μB": 0, "film's_strain_energy_eV": 0.62, "atoms_within_3.6_Å_of_the_guest_xyz": "N 0.98 1.26 1.99; N -1.63 -0.53 1.92; N -0.62 -2.52 0.29; H -0.34 1.85 -1.93; N 2.27 1.50 -0.26; N -1.57 2.10 1.23; N -1.94 -1.00 -2.00; H -1.22 -1.70 -2.11; N -0.18 1.28 -2.76; Si -2.03 -1.99 1.12; H -0.88 -2.92 -0.61; Si 0.00 2.62 1.75; Si 2.59 1.19 1.45; H 2.71 -0.46 -1.72; H 0.94 0.99 2.96; Si -2.18 1.04 2.38; H 3.05 1.23 -0.88; Si -1.60 0.33 -3.12; N 3.00 -0.42 1.88; N 0.51 3.53 0.41"}, "highest_top": {"distance_from_the_lowest_site_Å": 6.6, "film's_bonds_changed_since_then": "none", "neighbours_Å": "H 1.99, H 2.18, N 2.25, H 2.39, N 2.49, N 2.97", "guest's_Bader_charge_e": 0.87, "cell's_moment_μB": 0, "film's_strain_energy_eV": 0.68, "atoms_within_3.6_Å_of_the_guest_xyz": "H -1.17 0.48 1.54; H -1.42 0.49 -1.58; N 1.32 -0.57 -1.73; H -0.72 -1.64 1.58; N 1.14 0.18 2.20; H 1.48 0.40 -1.98; H 1.97 0.06 1.62; Si 0.20 -1.20 2.65; Si -2.58 0.11 1.40; N -2.75 -1.12 0.05; Si 2.64 -1.22 -0.79; Si -2.66 -0.33 -1.50; N 3.27 0.02 0.20; N 2.05 -2.59 0.06; H -2.14 2.49 -1.17; H -0.47 3.36 1.11; H 2.59 2.37 -0.68"}, "hops": [{"top_eV": 0.48, "neighbours_at_the_top_Å": "N 2.31, H 2.31, N 2.57, N 2.64, N 2.93", "next_site_eV": -0.01, "neighbours_there_Å": "H 2.19, N 2.50, N 2.56, N 2.71, N 2.82", "guest_moves_Å": 3.8, "film's_largest_move_Å": 1.9}, {"top_eV": 0.49, "neighbours_at_the_top_Å": "H 2.16, N 2.49, N 2.57, N 2.85, N 2.86", "next_site_eV": 0.07, "neighbours_there_Å": "H 2.23, N 2.53, N 2.57, N 2.60, N 2.78", "guest_moves_Å": 0.1, "film's_largest_move_Å": 1.5}, {"top_eV": 0.9, "neighbours_at_the_top_Å": "H 1.99, H 2.18, N 2.25, H 2.39, N 2.49, N 2.97", "next_site_eV": 0.53, "neighbours_there_Å": "H 2.29, N 2.48, H 2.49, H 2.55, N 2.62", "guest_moves_Å": 6.0, "film's_largest_move_Å": 0.8, "lesser_sites_passed": 3}, {"top_eV": 0.82, "neighbours_at_the_top_Å": "H 2.24, H 2.31, H 2.53, N 2.81", "next_site_eV": 0.23, "neighbours_there_Å": "N 2.54, N 2.59, N 2.62, N 2.64, N 2.85", "guest_moves_Å": 3.7, "film's_largest_move_Å": 2.0, "lesser_sites_passed": 3}], "film's_bonds_changed_at_the_end": "none", "lasting_change_in_the_film_eV": -0.02}}, "cell 2": {"search": "156 pulls and 13 bands met 38 sites and 10 converged saddles, in 5,138 force calls, of which the last 3,882 gained little or nothing.", "barrier_eV": {"r²SCAN": 1.26, "r²SCAN+rVV10": 1.28, "PBEsol": 1.24, "HSE06": 1.25, "DD-PBE0": 1.25}, "r²SCAN": {"lowest_site": {"film's_bonds_changed": "none", "neighbours_Å": "H 2.42, N 2.57, N 2.59, N 2.69, N 2.70, N 2.78", "guest's_Bader_charge_e": 0.89, "cell's_moment_μB": 0, "film's_strain_energy_eV": 0.38, "atoms_within_3.6_Å_of_the_guest_xyz": "H 1.32 0.46 -1.97; N -2.46 -0.68 -0.29; N -0.98 -1.73 1.66; N 0.72 2.52 -0.60; N 2.04 -1.24 -1.26; N 2.30 0.88 1.29; N -2.35 1.88 0.15; Si 1.54 2.42 0.96; N 1.91 -1.85 1.62; Si -3.04 0.48 0.86; Si -2.38 -2.11 0.62; N 1.30 1.07 -2.78; H 3.07 0.88 0.60; H 2.78 -0.63 -1.58; H 0.54 2.63 2.02; Si 0.43 -2.66 2.10; Si 2.77 -2.10 0.13; N -2.39 0.69 -2.49; N 0.28 -3.16 -1.54; Si 1.24 -2.15 -2.55; N -2.48 0.39 2.51; Si -2.84 -0.87 -1.96"}, "highest_top": {"distance_from_the_lowest_site_Å": 10.7, "film's_bonds_changed_since_then": "none", "neighbours_Å": "H 2.08, H 2.21, N 2.29, H 2.30, N 2.81, N 2.96", "guest's_Bader_charge_e": 0.88, "cell's_moment_μB": 0, "film's_strain_energy_eV": 0.66, "atoms_within_3.6_Å_of_the_guest_xyz": "H 1.06 -1.04 -1.45; H -0.24 -0.70 2.08; N -0.57 2.22 -0.06; H -1.46 -1.55 0.88; H -1.11 1.98 -0.90; H -2.06 0.10 -1.90; N -2.22 0.77 1.53; Si 2.53 -0.87 -1.19; N 2.68 0.90 -0.89; N -1.72 -2.52 0.83; Si -1.31 -0.02 2.89; Si -1.77 2.42 1.18; H 2.54 -1.86 0.96; H 3.11 1.23 -0.03; H -0.72 2.04 -2.65; N -2.38 -0.67 -2.47; N 2.91 -2.08 0.04"}, "hops": [{"top_eV": 0.79, "neighbours_at_the_top_Å": "H 1.98, N 2.26, N 2.48, N 2.72", "next_site_eV": 0.31, "neighbours_there_Å": "H 2.27, N 2.50, N 2.52, N 2.56, N 2.79", "guest_moves_Å": 5.4, "film's_largest_move_Å": 1.4, "lesser_sites_passed": 3}, {"top_eV": 1.03, "neighbours_at_the_top_Å": "H 2.09, H 2.27, N 2.38, N 2.48, N 2.85", "next_site_eV": 0.34, "neighbours_there_Å": "H 2.17, N 2.48, N 2.51, N 2.57, N 2.62, Si 2.85", "guest_moves_Å": 3.9, "film's_largest_move_Å": 1.5, "lesser_sites_passed": 2}, {"top_eV": 1.26, "neighbours_at_the_top_Å": "H 2.08, H 2.21, N 2.29, H 2.30, N 2.81, N 2.96", "next_site_eV": 0.74, "neighbours_there_Å": "H 2.39, H 2.43, N 2.49", "guest_moves_Å": 6.1, "film's_largest_move_Å": 1.1, "lesser_sites_passed": 2}], "film's_bonds_changed_at_the_end": "none", "lasting_change_in_the_film_eV": 0.0}}, "cell 3": {"search": "118 pulls and 11 bands met 34 sites and 4 converged saddles, in 4,065 force calls, of which the last 3,727 gained little or nothing.", "barrier_eV": {"r²SCAN": 1.44, "r²SCAN+rVV10": 1.44, "PBEsol": 1.35, "HSE06": 1.41, "DD-PBE0": 1.41}, "r²SCAN": {"lowest_site": {"film's_bonds_changed": "none", "neighbours_Å": "H 2.18, N 2.42, N 2.45, H 2.57, N 2.70, N 2.93", "guest's_Bader_charge_e": 0.88, "cell's_moment_μB": 0, "film's_strain_energy_eV": 0.28, "atoms_within_3.6_Å_of_the_guest_xyz": "H 0.72 0.99 -1.80; N -0.48 0.14 2.37; N -1.51 1.90 -0.32; H 2.33 0.91 0.56; H 0.76 -1.37 -2.04; N -2.59 -0.31 0.70; N -2.07 0.04 -2.07; Si 1.02 -0.12 -2.76; Si -1.85 -0.86 2.12; N 2.03 -1.29 1.87; H -1.18 2.82 -0.08; Si 3.02 -0.41 0.68; Si -2.88 -0.96 -0.85; Si -2.81 1.35 0.73; N 2.93 -1.19 -0.89; Si 0.96 -0.62 3.10; N -1.40 -2.44 1.82; N -2.19 -2.52 -0.62; Si -2.11 1.91 -1.94"}, "highest_top": {"distance_from_the_lowest_site_Å": 7.9, "film's_bonds_changed_since_then": "none", "neighbours_Å": "N 2.11, N 2.33, Si 2.58, N 2.72, N 2.78, N 2.80, N 2.85, N 2.92, Si 3.00", "guest's_Bader_charge_e": 0.86, "cell's_moment_μB": 0, "film's_strain_energy_eV": 0.65, "atoms_within_3.6_Å_of_the_guest_xyz": "N -1.72 0.83 0.91; N 2.11 -0.51 -0.85; H -1.53 0.46 1.83; Si 2.46 0.19 0.74; N 1.68 -0.73 2.01; Si 1.22 -1.98 -1.45; N -0.21 -2.68 -0.71; N 1.92 1.89 0.77; N -2.22 0.70 -1.64; Si -2.87 0.06 -0.14; N -2.46 -1.53 0.33; Si -1.25 -0.31 -2.71; N 0.35 -1.11 -2.79; H -1.00 -1.52 2.51; H 0.01 -3.17 0.16; H 2.02 -1.69 2.03; Si -2.03 2.46 1.04; Si 0.83 2.61 1.98; Si -2.00 -2.56 -0.97; N 0.53 1.31 3.10; Si -2.40 -1.73 2.04"}, "hops": [{"top_eV": 1.26, "neighbours_at_the_top_Å": "H 1.99, N 2.21, N 2.31, N 2.61", "next_site_eV": 1.03, "neighbours_there_Å": "H 2.11, H 2.21, N 2.25, N 2.25, N 2.42, N 2.48, N 2.84", "guest_moves_Å": 7.2, "film's_largest_move_Å": 0.8, "lesser_sites_passed": 2}, {"top_eV": 1.44, "neighbours_at_the_top_Å": "N 2.11, N 2.33, Si 2.58, N 2.72, N 2.78, N 2.80, N 2.85, N 2.92, Si 3.00", "next_site_eV": 0.0, "neighbours_there_Å": "H 2.18, N 2.42, N 2.45, H 2.57, N 2.70, N 2.93", "guest_moves_Å": 4.6, "film's_largest_move_Å": 0.8}], "film's_bonds_changed_at_the_end": "none", "lasting_change_in_the_film_eV": 0.0}}, "cell 4": {"search": "283 pulls and 15 bands met 70 sites and 25 converged saddles, in 10,086 force calls, of which the last 3,922 gained little or nothing.", "barrier_eV": {"r²SCAN": 1.41, "r²SCAN+rVV10": 1.43, "PBEsol": 1.37, "HSE06": 1.37, "DD-PBE0": 1.36}, "r²SCAN": {"lowest_site": {"film's_bonds_changed": "none", "neighbours_Å": "N 2.37, N 2.73, N 2.75, N 2.90", "guest's_Bader_charge_e": 0.9, "cell's_moment_μB": 0, "film's_strain_energy_eV": 0.47, "atoms_within_3.6_Å_of_the_guest_xyz": "N 1.39 -1.43 -1.28; N 0.21 2.16 -1.66; N -0.02 -2.50 1.15; H -0.13 1.53 -2.39; N 2.75 -0.16 0.89; N -1.47 2.65 0.66; H 1.86 2.31 0.97; Si 2.76 -1.42 -0.27; N -3.03 0.56 -0.65; H -1.00 -2.80 1.09; Si 0.10 -1.87 2.77; N 1.28 -0.60 3.05; Si 2.99 1.49 0.46; H -1.73 0.12 -2.89; Si -1.14 3.07 -1.04; N -0.71 1.45 3.07; Si -2.96 1.73 0.67; H -3.47 -0.29 -0.31"}, "highest_top": {"distance_from_the_lowest_site_Å": 11.0, "film's_bonds_changed_since_then": "none", "neighbours_Å": "H 1.85, H 2.22, N 2.40, N 2.43, N 2.67, N 2.68, N 2.86", "guest's_Bader_charge_e": 0.86, "cell's_moment_μB": 0, "film's_strain_energy_eV": 0.57, "atoms_within_3.6_Å_of_the_guest_xyz": "H -0.65 0.34 -1.70; H -0.81 -2.07 -0.10; N 0.87 -0.77 2.10; N 1.43 1.85 0.66; N -2.13 -0.33 1.57; N -1.98 1.77 -0.42; H 1.99 1.84 -0.18; N -0.67 0.10 -2.67; Si 1.82 0.75 1.97; N 1.82 -2.21 0.00; H 1.81 -0.26 -2.25; Si 0.33 -2.86 -0.64; Si -2.26 1.45 1.23; Si -0.82 -0.79 2.78; H -2.68 1.26 -0.96; N -0.94 2.33 1.88; N 2.72 -0.22 -1.80; Si 0.35 3.19 0.96; Si 1.88 -2.23 1.75; N 0.41 -2.65 -2.37"}, "hops": [{"top_eV": 1.1, "top_is": "the highest point of a pull or a band, as no saddle converged", "neighbours_at_the_top_Å": "H 2.17, N 2.40, N 2.63, N 2.64", "next_site_eV": 0.76, "neighbours_there_Å": "H 2.28, N 2.41, N 2.65", "guest_moves_Å": 4.6, "film's_largest_move_Å": 1.5, "lesser_sites_passed": 2}, {"top_eV": 1.17, "neighbours_at_the_top_Å": "H 2.39, N 2.45", "next_site_eV": 0.94, "neighbours_there_Å": "N 2.43, N 2.45, H 2.45, N 2.52, N 2.71", "guest_moves_Å": 3.3, "film's_largest_move_Å": 1.2, "lesser_sites_passed": 2}, {"top_eV": 1.39, "neighbours_at_the_top_Å": "H 1.96, H 2.18, H 2.18, N 2.23, N 2.55, N 2.88", "next_site_eV": 0.7, "neighbours_there_Å": "H 2.23, N 2.40, H 2.42, H 2.43, H 2.48, N 2.62, N 2.88", "guest_moves_Å": 3.3, "film's_largest_move_Å": 1.4, "lesser_sites_passed": 1}, {"top_eV": 1.41, "neighbours_at_the_top_Å": "H 1.85, H 2.22, N 2.40, N 2.43, N 2.67, N 2.68, N 2.86", "next_site_eV": 0.69, "neighbours_there_Å": "H 2.31, N 2.34, N 2.49, N 2.53, N 2.72, N 2.74", "guest_moves_Å": 2.4, "film's_largest_move_Å": 1.8, "lesser_sites_passed": 1}], "film's_bonds_changed_at_the_end": "none", "lasting_change_in_the_film_eV": 0.0}}}, "doubts": ["Some of these results are doubtful; see the notes after them."], "notes_on_the_results": {"doubts": ["At the lowest site in cell 4, the guest binds to or undoes a flaw of the cell's own (N with 2 bonds), which may hold some of the charge, and may be rarer in a real film."]}, "run_times": ["further relaxations at one charge, in r²SCAN at the searches' cutoff, in our DFT code, 4 runs (133 atoms): 45 to 59 s each on one H200.", "a stretch of the search for hops, in r²SCAN at the searches' cutoff, in our DFT code, 5 runs (133 atoms): 301 to 556 s each on one H200.", "searches for saddles and their ends with a learned potential, and not DFT, 2 runs (133 atoms): 75 to 162 s each on one shared H100.", "saddles from proposed paths, in r²SCAN at the searches' cutoff, in our DFT code (133 atoms): 41 s on one H200.", "single points in r²SCAN, with the search for lower states, in our DFT code, 12 runs (132 to 133 atoms): 38 to 220 s each on 8 vCPUs (AMD EPYC).", "single points in r²SCAN, then r²SCAN+rVV10, then PBEsol, with the search for lower states, in our DFT code, 11 runs (133 atoms): 46 to 110 s each on 8 vCPUs (AMD EPYC).", "single points in HSE06, then DD-PBE0, with the search for lower states, in our DFT code, 10 runs (133 atoms): 14 to 23 s each on one H200.", "relaxations of the film with the guest taken out, in r²SCAN at the searches' cutoff, in our DFT code, 4 runs (132 atoms): 149 to 238 s each on 4 vCPUs (AMD EPYC).", "single point with r²SCAN, then the RPA, in our DFT code, 3 runs (133 atoms): 37 to 45 s each on one H200.", "bands that could complete a lower chain, in r²SCAN at the searches' cutoff, in our DFT code, 4 runs (133 atoms): 37 to 43 s each on one H100.", "a stretch of the search for hops, in r²SCAN at the searches' cutoff, in our DFT code (133 atoms): 382 s on one H100.", "single points in HSE06, then DD-PBE0, with the search for lower states, in our DFT code (133 atoms): 14 s on one H100."]}